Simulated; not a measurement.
{"subject": "a clean grain boundary", "material": "Cu (fcc)", "boundary": "Σ37 (610)[001] symmetric tilt boundary", "method": "Plane-wave PAW DFT in our DFT code, at 0 K, without vibrations or spin–orbit coupling. The cell is a periodic bicrystal of 80 atoms, with two equivalent boundaries about 12 Å apart. r²SCAN relaxed its atoms (to 0.01 eV/Å, from a shaken start in place of the program's test for saddles) and its third vector, with the other two held at r²SCAN's bulk lattice. The boundary's energy is the bicrystal's excess over the perfect crystal, on the same k-points in the plane. The work of separation is the energy to part one boundary into two faces in the same repeat, so it has no plastic work and no larger reconstruction. The faces are as the cut leaves them, and may keep part of the boundary. r²SCAN relaxed the faces on a coarser mesh, and their energy is on the bicrystal's. The values in PBEsol and RPBE are single points on r²SCAN's structures, scaled evenly to each method's own bulk volume. The bicrystal's mesh has 88 k-points, a Gaussian smearing of 0.15 eV is extrapolated to none, and the smooth cutoff's middle is 450 eV in r²SCAN, 450 eV in PBEsol and 450 eV in RPBE. The search for lower electronic states was on for these energies.", "search": "Potentials only proposed the structures. 1,005 trials, many with annealing, varied the grains' slide and the boundary's number of atoms, in repeats of up to 2 coincidence cells. Most ran on the learned potential NEP89, and the learned potential PET-MAD ranked the best. The first two searches, which were independent, ended on the same energy. r²SCAN relaxed 6 candidates, and this is the lowest that ended soundly, or the simplest within 0.003 J/m² plus 0.7% of it. The cut is the weakest that the potential found among 80 flat and wavy ones.", "lab_check": "This sort missed its lab check, of clean boundaries in metals. The median of three of our higher-energy boundaries stood for a polycrystal. The energies were measured hot, and ours are at 0 K. Works of separation are unchecked.", "our_tests": "These are of samples from all our crystals. Of 62 boundaries searched again, about three times as long and from other seeds, 4 fell by 3 to 5% in energy and no other by over 1%. In 30, grains 1.7 times as thick changed the energy by 1.3% on average (at most 6.5%), and the excess volume by 0.03 Å (10% of its mean). Relaxing 13 again, with no symmetry and the program's own tolerances and test for saddles, left 12 within 0.5%, while one grain of the other transformed. On six, VASP's r²SCAN was within 3% of our DFT code's in the work of separation, and in the energy within 4%, or 0.003 J/m² for a twin of 0.02.", "geometry": {"relation": "The upper grain is the lower one turned by 180° about the boundary's normal.", "disorientation_deg": 18.9, "lower_grain's_directions": {"x": "[001]", "y": "[1-60]"}, "r²SCAN_lattice_constants_A": [3.576, 3.576, 3.576], "in_series": ["symmetric tilt about [001], at 18.9° (the tilt angle, which is 0° on (100))"]}, "boundary_energy_J_m2": {"r²SCAN": 0.888, "PBEsol": 0.93, "RPBE": 0.728}, "work_of_separation_J_m2": {"r²SCAN": 2.81, "PBEsol": 2.95, "RPBE": 1.95}, "agreement": "The methods agree on the sign of the boundary's energy, and span 23% of r²SCAN's value. The methods agree on the sign of the work of separation, and span 36% of r²SCAN's value.", "r²SCAN_form": {"about": "A bond joins atoms within 3.05 Å. An atom is disturbed if its nearest shells, of twelve or more atoms, lie, as a root mean square, over a tenth of the shortest bond from their places in either grain. A hole's radius is the distance from its middle to the nearest nucleus. Counts are for one boundary.", "excess_volume_A3_per_A2": 0.18, "repeat_in_coincidence_cells": 1, "repeat's_area_A2": 38.9, "the_boundary's_plane_is": "a mirror", "disturbed_atoms_per_nm2": 33.4, "net_bonds_missing_per_nm2": 5.1, "bonds_cut_in_separation_per_nm2": 61.7, "shortest_distances_A": {"bicrystal": {"Cu–Cu": 2.31}, "bulk": {"Cu–Cu": 2.53}}, "roomiest_hole's_radius_A": {"bicrystal": 2.04, "bulk": 1.79}}, "r²SCAN_sites": {"about": "The 12 most disturbed of the boundary's unlike sites, and then the bulk's.", "columns": ["element", "height_over_the_boundary_A", "in_each_repeat", "bonds", "shortest_bond_A", "mean_bond_A", "voronoi_volume_A3", "bader_charge_e"], "rows": [["Cu", 1.16, 2, 10, 2.31, 2.48, 11.9, -0.05], ["Cu", 0.0, 1, 10, 2.36, 2.4, 10.5, -0.08], ["Cu", 0.0, 1, 14, 2.57, 2.79, 14.6, 0.12], ["Cu", 0.0, 1, 12, 2.56, 2.61, 12.7, 0.01], ["Cu", 1.51, 2, 12, 2.36, 2.54, 11.6, 0.02], ["Cu", 0.0, 1, 12, 2.47, 2.5, 11.1, 0.0], ["Cu", 0.0, 1, 12, 2.49, 2.54, 11.6, 0.0], ["Cu", 2.25, 2, 12, 2.35, 2.59, 12.0, -0.01], ["Cu", 2.74, 2, 12, 2.41, 2.55, 11.5, -0.01], ["Cu", 1.92, 2, 12, 2.41, 2.58, 12.0, 0.0], ["Cu", 1.82, 2, 12, 2.47, 2.54, 11.6, 0.0], ["Cu", 1.74, 2, 12, 2.38, 2.52, 11.2, 0.0], ["Cu", "bulk", null, 12, 2.53, 2.53, 11.4, 0.0]]}, "r²SCAN_other_forms": [{"repeat_in_coincidence_cells": 2, "boundary_energy_J_m2": 0.92, "excess_volume_A3_per_A2": 0.17}, {"repeat_in_coincidence_cells": 2, "boundary_energy_J_m2": 0.939, "excess_volume_A3_per_A2": 0.23}], "r²SCAN_structure": {"about": "The relaxed bicrystal, in Cartesian Å. One boundary lies at z = 11.93, and the other at about 0.", "cell": [[3.576, 0.0, 0.0], [-1.788, 10.875, 0.0], [0.0, 0.0, 23.863]], "atoms": ["Cu 0.00 2.70 0.00", "Cu 1.79 0.87 0.00", "Cu 1.79 4.48 0.00", "Cu 0.00 6.23 0.00", "Cu 1.79 9.90 0.00", "Cu 0.00 8.33 1.16", "Cu 1.79 6.52 1.51", "Cu 0.00 4.60 1.74", "Cu 1.79 2.82 1.82", "Cu 0.00 1.12 1.92", "Cu 0.00 10.40 2.25", "Cu 1.79 8.66 2.74", "Cu 0.00 6.77 3.13", "Cu 1.79 4.91 3.42", "Cu 0.00 3.12 3.66", "Cu 1.79 1.44 3.88", "Cu 1.79 10.66 4.13", "Cu 0.00 8.91 4.43", "Cu 1.79 7.09 4.78", "Cu 0.00 5.26 5.12", "Cu 1.79 3.46 5.44", "Cu 0.00 1.71 5.73", "Cu 1.79 0.00 5.97", "Cu 1.79 9.16 6.20", "Cu 0.00 7.41 6.49", "Cu 1.79 5.62 6.82", "Cu 0.00 3.79 7.15", "Cu 1.79 1.97 7.50", "Cu 0.00 0.22 7.80", "Cu 0.00 9.44 8.05", "Cu 1.79 7.76 8.27", "Cu 0.00 5.96 8.51", "Cu 1.79 4.11 8.80", "Cu 0.00 2.22 9.19", "Cu 1.79 0.47 9.68", "Cu 1.79 9.76 10.01", "Cu 0.00 8.06 10.11", "Cu 1.79 6.27 10.19", "Cu 0.00 4.35 10.42", "Cu 1.79 2.55 10.78", "Cu 1.79 8.17 11.93", "Cu 0.00 10.01 11.93", "Cu 0.00 6.39 11.93", "Cu 1.79 4.65 11.93", "Cu 0.00 0.97 11.93", "Cu 1.79 2.55 13.09", "Cu 0.00 4.35 13.44", "Cu 1.79 6.27 13.67", "Cu 0.00 8.06 13.75", "Cu 1.79 9.76 13.85", "Cu 1.79 0.47 14.19", "Cu 0.00 2.22 14.67", "Cu 1.79 4.11 15.06", "Cu 0.00 5.96 15.35", "Cu 1.79 7.76 15.59", "Cu 0.00 9.44 15.81", "Cu 0.00 0.22 16.06", "Cu 1.79 1.97 16.37", "Cu 0.00 3.79 16.71", "Cu 1.79 5.62 17.05", "Cu 0.00 7.41 17.37", "Cu 1.79 9.16 17.66", "Cu 1.79 0.00 17.90", "Cu 0.00 1.71 18.14", "Cu 1.79 3.46 18.43", "Cu 0.00 5.26 18.75", "Cu 1.79 7.09 19.09", "Cu 0.00 8.91 19.43", "Cu 1.79 10.66 19.73", "Cu 1.79 1.44 19.98", "Cu 0.00 3.12 20.20", "Cu 1.79 4.91 20.44", "Cu 0.00 6.77 20.74", "Cu 1.79 8.66 21.12", "Cu 0.00 10.40 21.61", "Cu 0.00 1.12 21.94", "Cu 1.79 2.82 22.04", "Cu 0.00 4.60 22.12", "Cu 1.79 6.52 22.35", "Cu 0.00 8.33 22.71"]}, "run_times": ["search for the boundary's low forms, on the learned potential NEP89 (in LAMMPS) and the learned potential PET-MAD, 2 runs: 293 to 419 s each on 16 vCPUs (AMD EPYC, Intel Xeon).", "r²SCAN relaxation of the bulk, in our DFT code (1 atoms): 13 s on 16 vCPUs (AMD EPYC).", "r²SCAN relaxation of one form of the boundary, with single points of it and of the perfect crystal, in our DFT code, 3 runs (80 to 82 atoms): 257 to 408 s each on 16 vCPUs (AMD EPYC).", "r²SCAN relaxation of one form of the boundary, with single points of it and of the perfect crystal, in our DFT code, 3 runs (162 to 166 atoms): 455 to 586 s each on 32 vCPUs (AMD EPYC).", "r²SCAN single points of the bicrystal and the perfect crystal, in our DFT code (80 atoms): 1,329 s on 16 vCPUs (AMD EPYC).", "search for the weakest cut, on the learned potential PET-MAD (80 atoms): 72 s on 16 vCPUs (AMD EPYC).", "r²SCAN relaxation and single point of the cleaved cell, in our DFT code (80 atoms): 1,181 s on 16 vCPUs (AMD EPYC).", "PBEsol relaxation of the bulk, in our DFT code (1 atoms): 12 s on 16 vCPUs (AMD EPYC).", "PBEsol single points of the bicrystal and the perfect crystal, in our DFT code (80 atoms): 674 s on 16 vCPUs (AMD EPYC).", "PBEsol single point of the cleaved cell, in our DFT code (80 atoms): 579 s on 16 vCPUs (AMD EPYC).", "RPBE relaxation of the bulk, in our DFT code (1 atoms): 13 s on 16 vCPUs (AMD EPYC).", "RPBE single points of the bicrystal and the perfect crystal, in our DFT code (80 atoms): 490 s on 16 vCPUs (AMD EPYC).", "RPBE single point of the cleaved cell, in our DFT code (80 atoms): 556 s on 16 vCPUs (AMD EPYC).", "r²SCAN single points of the bicrystal and the perfect crystal, in our DFT code, 2 runs (162 atoms): 2,172 to 2,368 s each on 32 vCPUs (AMD EPYC)."]}